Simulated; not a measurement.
{"formula": "BaGa2Te4", "space_group": "Cccm", "property": "Seebeck coefficient against doping and temperature", "of": {"carriers": "electrons"}, "method": {"name": "Boltzmann equation at a constant relaxation time, on r²SCAN's bands with spin–orbit coupling and without rVV10", "program": "The DFT code and BoltzTraP2 26.3.1", "known_error": "In our tests on 18 doped crystals with gaps under 1 eV in r²SCAN, it missed 76 measured coefficients by 24 μV/K in the median, and nine in ten by under 100. Our checks add no k-points between the lines that a note describes, so a value can occasionally be off by several times what they show, above all where many bands cross near an edge, as in a supercell."}, "notes": ["Each mass is that of one parabolic band with as many electrons and the same conductivity or Seebeck coefficient. Those are of the electrons alone, and count the undoped crystal's own among them.", "The values without an axis are for grains of all orientations side by side.", "While one sign of carrier conducts, the coefficient depends on how the relaxation time changes with energy, and not on its length. The second set of values has scattering in proportion to the density of states, which in doped crystals missed measurements by more, nearly always falling short, and sometimes had the wrong sign.", "The highest power factor is sought among the dopings of 10¹⁷ to 10²¹ per cm³ that give the coefficient the carriers' own sign, and leave the Fermi level within 0.5 eV of the gap.", "Doping only moves the Fermi level in the static crystal's bands, which is crude at 10²¹ per cm³. Phonon drag and polarons are left out, and whether the crystal can be so doped or so heated isn't calculated.", "The remaining notes are on the crystal's structure and ground state.", "Without spin–orbit coupling, a narrow gap in r²SCAN+rVV10 of a compound of Sb, Te, Hg or Tl can be too wide as well as too narrow.", "With spin–orbit coupling a gap in r²SCAN+rVV10 is usually too narrow, so it needn't be nearer the real one than the gap without."], "caution": "Some of these results are doubtful; see the notes after them.", "values": {"net_doping_per_cm3": [1e+18, 1e+19, 1e+20, 1e+21], "seebeck_coefficient_microvolt_per_K": {"300 K": [-319, -140, -38, null], "600 K": [-405, -218, -73, null], "900 K": [-282, -264, -106, null]}, "seebeck_coefficient_with_scattering_by_density_of_states_microvolt_per_K": {"300 K": [-274, -102, -19, null], "600 K": [-358, -171, -38, null], "900 K": [-347, -215, -59, null]}, "seebeck_coefficient_by_axis_microvolt_per_K": {"a": {"300 K": [-320, -141, -38, null], "600 K": [-405, -219, -75, null], "900 K": [-250, -264, -107, null]}, "b": {"300 K": [-318, -140, -37, null], "600 K": [-405, -218, -72, null], "900 K": [-294, -264, -105, null]}, "c": {"300 K": [-318, -138, -38, null], "600 K": [-405, -218, -72, null], "900 K": [-308, -265, -106, null]}}, "conductivity_over_relaxation_time_1e18_per_ohm_m_s": {"300 K": [0.11, 1.1, 9.1, null], "600 K": [0.1, 1.0, 8.9, null], "900 K": [0.2, 0.97, 8.6, null]}, "conductivity_over_relaxation_time_by_axis_1e18_per_ohm_m_s": {"a": {"300 K": [0.11, 1.1, 9.5, null], "600 K": [0.11, 1.0, 9.4, null], "900 K": [0.22, 1.0, 9.1, null]}, "b": {"300 K": [0.1, 1.0, 8.7, null], "600 K": [0.1, 0.98, 8.5, null], "900 K": [0.19, 0.94, 8.2, null]}, "c": {"300 K": [0.11, 1.0, 9.1, null], "600 K": [0.1, 0.99, 8.8, null], "900 K": [0.19, 0.96, 8.5, null]}}, "undoped_seebeck_coefficient_microvolt_per_K": {"300 K": -556, "600 K": -283, "900 K": -196}, "undoped_seebeck_coefficient_with_scattering_by_density_of_states_microvolt_per_K": {"300 K": -1023, "600 K": -534, "900 K": -368}, "undoped_seebeck_coefficient_by_axis_microvolt_per_K": {"a": {"300 K": -417, "600 K": -210, "900 K": -142}, "b": {"300 K": -610, "600 K": -312, "900 K": -216}, "c": {"300 K": -664, "600 K": -340, "900 K": -240}}, "undoped_conductivity_over_relaxation_time_1e18_per_ohm_m_s": {"300 K": 1.1e-05, "600 K": 0.012, "900 K": 0.16}, "undoped_conductivity_over_relaxation_time_by_axis_1e18_per_ohm_m_s": {"a": {"300 K": 1.2e-05, "600 K": 0.013, "900 K": 0.17}, "b": {"300 K": 1.1e-05, "600 K": 0.011, "900 K": 0.15}, "c": {"300 K": 1.1e-05, "600 K": 0.011, "900 K": 0.15}}, "undoped_carriers_of_each_sign_per_cm3": {"300 K": 80000000000000.0, "600 K": 9e+16, "900 K": 1.2e+18}, "fermi_level_above_the_conduction_band_bottom_eV": {"300 K": [-0.03, 0.05, 0.28, null], "600 K": [-0.11, 0.02, 0.27, null], "900 K": [-0.18, -0.03, 0.25, null]}, "conductivity_mass_in_electron_masses": {"300 K": [0.26, 0.27, 0.31, null], "600 K": [0.28, 0.28, 0.32, null], "900 K": [0.29, 0.29, 0.33, null]}, "seebeck_mass_in_electron_masses": {"300 K": [0.25, 0.26, 0.27, null], "600 K": [0.26, 0.26, 0.27, null], "900 K": [0.26, 0.27, 0.28, null]}, "highest_power_factor_over_relaxation_time_1e10_W_per_m_K2_s": {"300 K": 2.0, "600 K": 5.6, "900 K": 10}, "doping_at_that_power_factor_per_cm3": {"300 K": 1e+19, "600 K": 3e+19, "900 K": 6e+19}, "seebeck_coefficient_at_that_power_factor_microvolt_per_K": {"300 K": -135, "600 K": -136, "900 K": -138}, "gap_of_these_bands_eV": 0.61}, "structure": {"cell": {"a": 6.743, "b": 12.023, "c": 12.06}, "sites": [["Ba", "4a", 0, 0, 0.25], ["Ga", "8l", 0.0007, 0.2551, 0], ["Te", "8k", 0.25, 0.25, 0.1686], ["Te", "8l", 0.2433, 0.9186, 0]], "relaxed_in": "r²SCAN+rVV10", "starting_structure": "a calculated one from the Alexandria database"}, "ground_state": {"method": "r²SCAN+rVV10", "program": "dft", "energy_above_hull_meV_per_atom": 0, "magnetic_order": "none"}, "notes_on_the_results": {"notes": ["The undoped crystal's own electrons and holes change the coefficient by 10 μV/K or more up to 10¹⁸ per cm³ at 900 K, and the second set's often at heavier doping and lower temperature too. Those values hang on the gap, and on giving electrons and holes the same relaxation time. r²SCAN usually makes a gap too narrow. HSE06 gives these bands a gap of 0.95 eV.", "The bands have a gap of 0.61 eV, against a gap of 0.85 eV without spin–orbit coupling.", "The sums count the calculated bands' states within 1.2 eV of the band edges, with BoltzTraP2's limit on the Fermi function's argument (fd._FD_XMAX) set to 60. For the second set, our script finds the mean squared velocity at each energy in bins of 0.005 meV, on up to eight randomly shifted k-meshes.", "BoltzTraP2 interpolated the bands from 364 k-points that symmetry leaves distinct, and misses further points near the edges by about 1 meV. The crystal's lattice planes lie up to 12.1 Å apart, so each k-point near a band edge was put on a line of 12 across the zone, at right angles to those planes. As a check, the sums were repeated with lines of half as many, and with a Fourier series that is smoother from one line to the next, each time with other random shifts. That changes the given tables of Seebeck coefficients and conductivities by 4% or less, with a coefficient's size taken as at least 86 μV/K and at most 500.", "The undoped values hang on the gap, and the coefficient above all on the assumption that electrons and holes have the same relaxation time. At 300 and 600 K they hold only for a perfect crystal, since a real one's defects can outnumber so few carriers.", "A null Seebeck coefficient at one doping is where the Fermi level would lie over 0.5 eV beyond the gap, which wasn't calculated."]}, "run_times": {"this_property": ["r²SCAN single point, 2 runs (14 atoms): 17 s (24 k-points) and 35 s (108 k-points) on 4 vCPUs (AMD EPYC).", "r²SCAN single point with band energies (14 atoms, 48 k-points, bands at 56 k-points): 15 s on 16 vCPUs (AMD EPYC).", "r²SCAN single point with band energies (14 atoms, 48 k-points, bands at 21 k-points): 31 s on 4 vCPUs (AMD EPYC).", "r²SCAN+SOC single point with band energies, 3 runs (14 atoms, 48 k-points): from 46 s (bands at 26 k-points) to 2.4 min (bands at 102 k-points) on 16 vCPUs (Intel Xeon), summing to 4.4 min.", "r²SCAN+SOC single point with band energies, 2 runs (14 atoms, 48 k-points): 1.8 min (bands at 104 k-points) and 3.0 min (bands at 103 k-points) on 16 vCPUs (Intel Xeon).", "BoltzTraP2, band interpolation and Boltzmann transport, 3 runs (14 atoms, 10 bands): from 7 s (289 irreducible k-points) to 8 s (364 irreducible k-points) on 4 vCPUs (AMD EPYC), summing to 23 s.", "Together these used 2.6 vCPU-hours."]}}